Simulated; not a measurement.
{"formula": "HoAgPb", "space_group": "P6_3mc", "property": "phonon-limited electrical resistivity", "method": {"name": "Harmonic phonons and their coupling to the electrons by linear response in r²SCAN, without spin–orbit coupling, and then the Boltzmann equation, whose result our own script scales to the converged plasma energy", "program": "our DFT code", "known_error": "In our tests it gave 0.35 to 1.6 times the measured resistivities of 37 compounds, and typically 0.85 times, but no crystal in those tests has 4f moments."}, "notes": ["The mesh of phonons stands for a supercell 14 Å wide. The electrons' smearing of 0.4 eV, with which the phonons were calculated, can hide a weak charge-density wave. For the sums over the Fermi surface, the phonons and their coupling were interpolated onto a much denser mesh.", "The resistivity that is given without an axis is the inverse of the conductivity's mean over directions, the mean free path is a mean too, and the plasma energy a root mean square.", "The 4f moments of Ho, which would scatter the carriers too, are left out. Spin–orbit coupling is left out, which may matter with Pb.", "In our tests on 20 superconductors, λ in r²SCAN was typically 1.5 times the value inferred from experiment.", "The remaining notes are on the crystal's structure and ground state.", "Ho is calculated as trivalent, with its 4f electrons held in the core, so their moment and levels are left out. Its PAW file is pslibrary's, regenerated with an added f projector that was set by agreement with VASP.", "The ground state's values with spin–orbit coupling are our DFT code's without it, plus the changes that VASP finds in r²SCAN, since our DFT code can't add it with our PAW files that hold 4f electrons in the core."], "caution": "Some of these results are doubtful; see the notes after them.", "values": {"resistivity_300K_microohm_cm": 35, "resistivity_by_axis_300K_microohm_cm": {"a": 27, "c": 76}, "resistivity_rise_300K_percent_per_K": 0.34, "resistivity_77K_microohm_cm": 7.5, "resistivity_of_8nm_wire_along_best_of_three_axes_300K_microohm_cm": 86, "current_weighted_mean_free_path_300K_nm": 25, "drude_lifetime_300K_fs": 36, "electronic_thermal_conductivity_by_wiedemann_franz_300K_W_per_m_K": 21, "plasma_energy_eV": 2.0, "plasma_energy_by_axis_eV": {"a": 2.2, "c": 1.4}, "root_mean_square_fermi_speed_1e6_m_per_s": 0.54, "states_of_both_spins_at_fermi_level_per_eV_per_atom": 0.12, "electron_phonon_coupling_lambda": 0.1, "transport_electron_phonon_coupling": 0.12, "phonon_energy_below_which_half_of_the_transport_coupling_lies_meV": 8.5, "phonon_energy_below_which_half_of_the_resistivity_at_77K_lies_meV": 7.8}, "structure": {"cell": {"a": 4.753, "c": 7.481}, "sites": [["Ho", "2a", 0, 0, 0], ["Ag", "2b", "1/3", "2/3", 0.1788], ["Pb", "2b", "1/3", "2/3", 0.7802]], "relaxed_in": "r²SCAN", "starting_structure": "a calculated one from the Materials Project"}, "ground_state": {"method": "r²SCAN", "program": "our DFT code", "energy_above_hull_meV_per_atom": 0, "magnetic_order_without_4f_moments": "none"}, "notes_on_the_results": {"notes": ["In μΩ cm, the resistivity is 1207 times the transport coupling, λ_tr, over the square of the plasma energy in eV, times 0.99 for how fully 300 K excites the phonons, and times 0.97 for the rest: the current favours the states that scatter least, and the bands change within kT of the Fermi level. The rise with temperature and the value at 77 K are by Ziman's formula, which at 77 K lay 10 to 80% above the full Boltzmann equation in our tests.", "The wire is a square one along a, the best of three directions at right angles, whose walls scatter every electron diffusely. Wires in other directions may differ: in our two tests on cubic metals, they gave up to 7% more in NiAl, and about twice as much in ReO₃.", "The mean free path isn't scaled to the converged plasma energy, and its convergence with the mesh for the Fermi surface wasn't checked. With an eighth of the points on the mesh for the Fermi surface, the resistivity comes out 10% lower, and changes by up to 10% along single directions, and the wire's differs by 1%. That is usually mostly the coarser mesh's own error, and no error bar. The full mesh's density of states is within 3% of the converged one. The phonons' own mesh wasn't refined. At q = (0.5, 0, 0) and q = (0.5, 0, 0.5) in the reciprocal axes of the cell that is given, where a distortion would double the primitive cell, the phonons are merely interpolated, so an instability there could be missed.", "The remaining notes are on the crystal's structure and ground state.", "Learned potentials relaxed some other structures of this formula and put them higher, and DFT didn't calculate them, so one may still be lower."]}, "run_times": {"this_property": ["Our DFT code, r²SCAN single point, 2 runs (6 atoms): 8 s (75 k-points) and 29 s (847 k-points) on 4 vCPUs (Intel Xeon).", "Our DFT code, r²SCAN relaxation (6 atoms, 320 k-points, 2 steps): 14 s on 4 vCPUs (Intel Xeon).", "Our DFT code, r²SCAN DFPT electron–phonon coupling with its ground state, Boltzmann resistivity and Eliashberg equations (6 atoms, 144 k-points, 18-point q-mesh, 3,888-point fine k- and q-mesh): 24 min on 16 vCPUs (Intel Xeon).", "Together these used 6.5 vCPU-hours."]}}